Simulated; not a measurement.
{"series": "On ZnF₂(110), GaL₃ hands one L to one Zn atom, and leaves with one of the surface's halogen atoms", "what_changes": "the ligand L", "about": "These values are gathered from the members' own records, and the series may have further members that aren't given here. A pair of members is compared in the methods that have both. The methods disagree on it if two put it in opposite orders, each by more than any stated margin, and it's otherwise too close to tell if one is within that margin. Signs are counted likewise. A percentage is null where the mean size is within the margin. Agreement between methods doesn't show that they're right.", "quantities": [{"quantity": "the adsorption energy, in eV", "methods_and_checks": ["A model of a step in thermal atomic layer etching. Materials and reagents are varied systematically, so this pair needn't be a known or workable etch. A star marks what is bound to the surface. Each gas is the one written molecule, though some would condense or form dimers, as those of Al and Ga do strongly. Plane-wave PAW DFT on slabs in the DFT code, with no zero-point terms. A learned potential proposed the structures, r²SCAN+rVV10 converged them, and any other method is a single point on those. This sort missed our check against the temperatures at which chlorosilanes begin to exchange Cl for F on fluoride powders, which tests only an order. Over 14 cases, the path's highest point over the free reagent in r²SCAN+rVV10 put 16 of 22 like pairs (73%) in the measured order, where the mark was 75% and chance gives 50%. No other reagent or sort of surface was tested. Si(CH₃)₄, which doesn't react, lay above SiCl₄ on 5 of the 5 fluorides that have both values, where the mark was 5 of 6. No single step's measured barrier was found. RPBE has no dispersion term, so can put a state that dispersion binds, as it does a large adsorbed molecule, far too high. The methods' agreement is therefore also counted without it. A search with twice the effort and another seed led DFT to a highest saddle or a product over 0.1 eV lower in 8 of 28 repeated cases (by up to 1.19 eV), and to another sort of outcome in 3. On bare oxides alone, it found a lower one in 4 of 7. "], "members": [{"member": "Cl", "note": "F* + GaCl₃ → Cl* + GaFCl₂. The gas is bound as an adduct, by its Ga to the surface's F.", "r²SCAN+rVV10": -2.16, "HSE06-D3(BJ)": -1.91, "rev-vdW-DF2": -1.63, "RPBE": -0.3, "ωB97M-V": -2.04}, {"member": "NMe₂", "note": "F* + Ga(NMe₂)₃ → NMe₂* + GaF(NMe₂)₂. NMe₂ is dimethylamide. The gas is bound as an adduct, by its Ga to the surface's F. Its own record lists a doubt.", "r²SCAN+rVV10": -2.94, "HSE06-D3(BJ)": -2.55, "rev-vdW-DF2": -2.41, "RPBE": -0.18}], "agreement": {"margin": 0.03, "all methods but RPBE": {"on_each_member's_sign": {"agree": 2, "disagree": 0}, "on_each_pair's_order": {"agree": 1, "disagree": 0}}, "all methods": {"on_each_member's_sign": {"agree": 2, "disagree": 0}, "on_each_pair's_order": {"agree": 0, "disagree": 1}}, "HSE06-D3(BJ) against r²SCAN+rVV10": {"on_each_member's_sign": {"agree": 2, "disagree": 0}, "on_each_pair's_order": {"agree": 1, "disagree": 0}, "mean_difference": 0.32, "mean_absolute_difference_as_percent_of_the_mean_size": 12.5, "mean_absolute_difference_in_changes_between_members_as_percent_of_their_mean_size": 17.9}, "rev-vdW-DF2 against r²SCAN+rVV10": {"on_each_member's_sign": {"agree": 2, "disagree": 0}, "on_each_pair's_order": {"agree": 1, "disagree": 0}, "mean_difference": 0.53, "mean_absolute_difference_as_percent_of_the_mean_size": 20.8, "mean_absolute_difference_in_changes_between_members_as_percent_of_their_mean_size": 0.0}, "RPBE against r²SCAN+rVV10": {"on_each_member's_sign": {"agree": 2, "disagree": 0}, "on_each_pair's_order": {"agree": 0, "disagree": 1}, "mean_difference": 2.31, "mean_absolute_difference_as_percent_of_the_mean_size": 90.6, "mean_absolute_difference_in_changes_between_members_as_percent_of_their_mean_size": 115.4}}}, {"quantity": "the reaction energy, in eV", "methods_and_checks": ["A model of a step in thermal atomic layer etching. Materials and reagents are varied systematically, so this pair needn't be a known or workable etch. A star marks what is bound to the surface. Each gas is the one written molecule, though some would condense or form dimers, as those of Al and Ga do strongly. Plane-wave PAW DFT on slabs in the DFT code, with no zero-point terms. A learned potential proposed the structures, r²SCAN+rVV10 converged them, and any other method is a single point on those. This sort missed our check against the temperatures at which chlorosilanes begin to exchange Cl for F on fluoride powders, which tests only an order. Over 14 cases, the path's highest point over the free reagent in r²SCAN+rVV10 put 16 of 22 like pairs (73%) in the measured order, where the mark was 75% and chance gives 50%. No other reagent or sort of surface was tested. Si(CH₃)₄, which doesn't react, lay above SiCl₄ on 5 of the 5 fluorides that have both values, where the mark was 5 of 6. No single step's measured barrier was found. RPBE has no dispersion term, so can put a state that dispersion binds, as it does a large adsorbed molecule, far too high. The methods' agreement is therefore also counted without it. A search with twice the effort and another seed led DFT to a highest saddle or a product over 0.1 eV lower in 8 of 28 repeated cases (by up to 1.19 eV), and to another sort of outcome in 3. On bare oxides alone, it found a lower one in 4 of 7. "], "members": [{"member": "Cl", "note": "F* + GaCl₃ → Cl* + GaFCl₂.", "r²SCAN+rVV10": 0.1, "HSE06-D3(BJ)": 0.13, "rev-vdW-DF2": 0.05, "RPBE": 0.25, "ωB97M-V": 0.07}, {"member": "NMe₂", "note": "F* + Ga(NMe₂)₃ → NMe₂* + GaF(NMe₂)₂. NMe₂ is dimethylamide. The surface after is in the lowest form that was found with the ligand on that atom, and not the path's own. Its own record lists a doubt.", "r²SCAN+rVV10": 0.23, "rev-vdW-DF2": 0.21, "RPBE": 0.88, "HSE06-D3(BJ)": 0.44, "ωB97M-V": 0.24}], "agreement": {"margin": 0.03, "all methods but RPBE": {"on_each_member's_sign": {"agree": 2, "disagree": 0}, "on_each_pair's_order": {"agree": 1, "disagree": 0}}, "all methods": {"on_each_member's_sign": {"agree": 2, "disagree": 0}, "on_each_pair's_order": {"agree": 1, "disagree": 0}}, "HSE06-D3(BJ) against r²SCAN+rVV10": {"on_each_member's_sign": {"agree": 2, "disagree": 0}, "on_each_pair's_order": {"agree": 1, "disagree": 0}, "mean_difference": 0.12, "mean_absolute_difference_as_percent_of_the_mean_size": 72.7, "mean_absolute_difference_in_changes_between_members_as_percent_of_their_mean_size": 138.5}, "rev-vdW-DF2 against r²SCAN+rVV10": {"on_each_member's_sign": {"agree": 2, "disagree": 0}, "on_each_pair's_order": {"agree": 1, "disagree": 0}, "mean_difference": -0.035, "mean_absolute_difference_as_percent_of_the_mean_size": 21.2, "mean_absolute_difference_in_changes_between_members_as_percent_of_their_mean_size": 23.1}, "ωB97M-V against r²SCAN+rVV10": {"on_each_member's_sign": {"agree": 2, "disagree": 0}, "on_each_pair's_order": {"agree": 1, "disagree": 0}, "mean_difference": -0.01, "mean_absolute_difference_as_percent_of_the_mean_size": 12.1, "mean_absolute_difference_in_changes_between_members_as_percent_of_their_mean_size": 30.8}, "RPBE against r²SCAN+rVV10": {"on_each_member's_sign": {"agree": 2, "disagree": 0}, "on_each_pair's_order": {"agree": 1, "disagree": 0}, "mean_difference": 0.4, "mean_absolute_difference_as_percent_of_the_mean_size": 242.4, "mean_absolute_difference_in_changes_between_members_as_percent_of_their_mean_size": 384.6}}}]}